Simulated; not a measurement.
{"formula": "RhPb", "space_group": "P6/mmm", "property": "relaxed structure and ground state", "method": {"name": "r²SCAN", "program": "VASP 6.6.1", "in_general": "The crystal is relaxed with density functional theory in VASP, a plane-wave PAW code, using r²SCAN, a meta-GGA functional, with spin. DFT starts from a learned potential's guess (PET-MAD or PET-OMat) where that lies near the starting structure, and from the starting structure too where the guess goes far. A few collinear magnetic orders are tried wherever a moment survives, and the relaxation keeps the starting symmetry unless such an order lowers it. All this is at 0 K, for perfectly ordered crystals, without zero-point energy, spin–orbit coupling, a Hubbard U or long-range dispersion forces. VASP gives the energies, forces and stresses, and our own optimiser moves the atoms and the cell, with the stress corrected for the finite cutoff."}, "values": {"volume_Å3_per_atom": 21.01, "density_g_per_cm3": 12.26, "formation_energy_eV_per_atom": -0.137, "cohesive_energy_eV_per_atom": 4.25, "band_gap_eV": 0.0, "magnetic_order": "none"}, "structure": {"cell": {"a": 5.707, "c": 4.468}, "sites": [["Rh", "3f", 0.5, 0, 0], ["Pb", "1a", 0, 0, 0], ["Pb", "2d", "1/3", "2/3", 0.5]], "relaxed_in": "r²SCAN", "starting_structure": "a measured one from the Crystallography Open Database", "before_relaxation": {"space_group": "P6/mmm", "cell": {"a": 5.678, "c": 4.428}, "sites": [["Rh", "3f", 0.5, 0, 0], ["Pb", "1a", 0, 0, 0], ["Pb", "2d", "1/3", "2/3", 0.5]]}}, "measured": ["Measured at an unlisted temperature: a = 5.678 Å and c = 4.428 Å (Zeitschrift für Metallkunde 63, 751, 1972; COD 1537877). The relaxed volume is 1.9% larger."], "notes_on_the_results": {"notes": ["Relaxed RhPb: space group P6/mmm, 6 atoms in the primitive cell, 21.01 Å³ per atom, 12.26 g/cm³", "Neighbours: Rh has 6 Pb (4 at 2.78 and 2 at 2.85 Å) and 4 Rh at 2.85 Å. Pb1 has 6 Rh at 2.85 Å. Pb2 has 6 Rh at 2.78 Å and 3 Pb at 3.30 Å.", "Formation energy: −0.137 eV per atom, from fcc Rh (space group Fm-3m) and fcc Pb (space group Fm-3m).", "Cohesive energy: 4.25 eV per atom, from free atoms. The elements' own are Rh 5.42, Pb 2.81. These all leave out spin–orbit coupling, which usually lowers a free atom's energy more than a bound one's, and so would probably lower the crystal's cohesive energy by up to about 0.81 eV per atom.", "Magnetism: no moments. No lower state came from starting with parallel spins.", "Band gap (r²SCAN): none, so it is a metal. The density of states at the Fermi level, averaged over about 0.1 eV, is 0.32 per eV per atom."]}, "run_times": {"this_calculation": ["VASP, r²SCAN single point, 4 runs (6 atoms): from 61 s (252 k-points, light settings) to 2.2 min (252 k-points, spin-polarised, light settings) on 4 vCPUs (AMD EPYC), summing to 6.7 min.", "The learned potential PET-OMat, finite-difference Hessian to precondition DFT's relaxation, 2 runs (6 atoms): 8 to 11 s each on 4 vCPUs (AMD EPYC).", "VASP, r²SCAN relaxation (6 atoms, 189 k-points, 2 steps): 3.0 min on 4 vCPUs (AMD EPYC).", "VASP, r²SCAN relaxation (6 atoms, 441 k-points, 3 steps): 2.5 min on 16 vCPUs (AMD EPYC).", "VASP, r²SCAN single point with band energies (6 atoms, 441 k-points, bands at 96 k-points): 2.1 min on 16 vCPUs (AMD EPYC).", "Together these used 1.9 vCPU-hours."]}}